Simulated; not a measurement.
{"formula": "In3PO4", "space_group": "P6_3", "property": "point defect", "of": {"defect": "interstitial In"}, "method": {"name": "r²SCAN supercell at one k-point, searched from several starting structures in PBEsol, relaxed in VASP, given its energies by single points in our DFT code, corrected for its size, and set against HSE06's band edges", "program": "VASP 6.6.1 for the supercells' structures, with our DFT code for their energies, our DFT code for the band edges and the permittivity, and pydefect 0.10.1 for the correction", "known_error": "This sort of defect wasn't checked systematically, but donors' levels deeper than 0.1 eV were 0.4 eV from measured ones on average, and anion vacancies' 0.6 eV; formation energies were 0.5 eV off for Schottky and Frenkel pairs, nearly all in halides, and a like calculation of neutral oxygen vacancies was 0.8 eV off. All those tests but the oxygen vacancies' had VASP's energies for the supercells, and not our DFT code's. The cells weren't relaxed again in our DFT code, which would usually change the energies only slightly."}, "notes": ["Charges from +1 to −1 were calculated, in a supercell of 48 atoms whose images lie 9.6 Å apart. There, at one mean-value k-point, away from Γ, VASP relaxed seven defect structures with PBEsol, and then, with r²SCAN, the best at each charge that the defect held. A relaxation stops, often at its first step in the second functional, once it is predicted to gain under 4 meV more in the first or 8 meV in the second, and that gain is counted. One that runs out of steps may have up to 50 meV left. The size correction (after Kumagai and Oba) uses a static permittivity of 19.4 to 19.8 by axis.", "Each charge's spin was chosen at a k-point that splits degenerate levels, and in PBEsol unless another came close there, so a higher one may be the true one. Only its likeliest places were calculated, so a lower one may have been missed. Only the nearest neighbours are listed, so longer bonds may be left out.", "The remaining notes are on the crystal's structure and ground state.", "The gap of an oxide of Zn, Cd, In or tetravalent Sn in r²SCAN is often half the real one."], "caution": "Some of these results are doubtful; see the notes after them.", "values": {"host_band_gap_eV": 1.18, "stable_charges": null, "transition_levels": [{"charges": "+1/0", "above_valence_band_eV": null, "below_conduction_band_eV": null}], "formation_energy_with_fermi_level_at_valence_band_top_eV": {"+1": 0.21, "0": null}, "formation_energy_with_fermi_level_in_mid_gap_eV": 0.81, "growth_for_these_energies": {"favours_the_defect": "most", "chemical_potentials_from_elements_at_0_K_eV": {"In": 0.0}, "in_equilibrium_with": ["the phases into which the crystal would decompose, in its place", "elemental In"]}, "unpaired_electrons": {"+1": 0, "0": 1}}, "structure": {"cell": {"a": 8.324, "c": 4.835}, "sites": [["In", "6c", 0.0871, 0.351, 0], ["P", "2b", "1/3", "2/3", 0.5107], ["O", "2b", "1/3", "2/3", 0.1896], ["O", "6c", 0.1319, 0.5513, 0.6177]], "relaxed_in": "r²SCAN", "starting_structure": "a calculated one, made by putting other elements into a structure from the Materials Project or the Crystallography Open Database and relaxing it with the learned potential PET-OMat"}, "ground_state": {"method": "r²SCAN", "program": "our DFT code", "energy_above_hull_meV_per_atom": 51, "magnetic_order": "none"}, "notes_on_the_results": {"notes": ["Aligned by the mean electrostatic potential, HSE06's valence-band top lies 0.13 eV below r²SCAN's, and its conduction-band bottom 0.12 eV above r²SCAN's, whose gap is 0.93 eV with the supercell's settings. Unless it is said below, a deep level stays put while those edges move, so its depth changes by that edge's shift.", "The formation energies and levels are from single points in our DFT code with r²SCAN, at the same k-point, on the structures that VASP relaxed: the perfect cell's and the defect's at charges of +1, 0 and −1. The elements' energies are our DFT code's too, as the chemical potentials are. The structures, the spins, the orbitals that decide which states count and the relaxation that follows a capture are VASP's. So are r²SCAN's own gap and band edges above.", "At a charge of +1, it has 6 In at 3.07 to 3.16 Å. At a charge of −1, it has 6 In at 2.94 to 3.22 Å.", "These energies put the crystal 51 meV per atom above its competing phases of other formulas, so it is taken as level with them, which narrows the chemical potentials' range or fixes them.", "The following capture's numbers are only for information, and aren't settled, since the energy of one of its two charges isn't. At a charge of −1 the defect can capture a hole from the valence-band top, which frees 0.76 eV. The atoms then move, by 6.0 amu^½ Å in mass-weighted distance, and give 0.37 eV to phonons, so the emission peaks at 0.39 eV. Of that relaxation, 0.18 eV is the correction for the cell's size, mostly for the ions' polarisation beyond it. The motion and its forces are only those within the cell. By the forces that set off that motion, the phonons' mean energy is 22 meV, and so the Huang–Rhys factor is 17. That makes the band 0.21 eV wide at half its height in the cold, and 0.33 eV at 300 K. The two states' parabolas cross 0.11 eV up, which is the classical barrier to capture without light. Any error in HSE06's gap passes into these energies. This capture is at the level (0/−1), 0.76 eV above the valence-band top and 0.42 eV below the conduction-band bottom. That isn't among the levels above, since the state at a charge of 0 misses being stable by 0.17 eV where it comes nearest. In that state, with one unpaired electron and 49% of the atoms' spin on five In, it has 6 In at 3.00 to 3.16 Å.", "At a charge of −1 at least one starting structure didn't settle, or rearranged the whole cell, and is left out.", "The charge 0 misses being stable by 0.17 eV. But its electron is taken to move with the conduction-band bottom from r²SCAN to HSE06, which adds 0.12 eV, while those at −1 aren't, in much the same structure. So it may be stable, and its energy and levels aren't settled. A separate search, for the crystal's doping limits, found this defect lower, with a formation energy at the valence-band top of −0.47 eV at a charge of +3 and −0.13 eV at +2 (for a charged state, that is VASP's energy plus the two codes' difference in this study). So which charges are stable isn't settled, nor is any level or energy that this undercuts. Whether a charge more negative than 0 is stable isn't known, since that turns on an energy that this method can't give.", "These numbers aren't settled, and are only for information. The charges that came out stable are +1 and −1. With the Fermi level at the valence-band top, the formation energy came out at 1.32 eV at a charge of 0 and 2.08 eV at −1. Counted from the valence-band top, the runs put the level (+1/−1) at 0.93 eV.", "O₂ is taken as no richer than at 1000 K and 1 bar, and all else is at 0 K. No growth is in equilibrium with so unstable a crystal. Its own atoms' chemical potentials are on average 0.05 eV higher than those that are used, and one element's may be many times that, which would shift the formation energies, but not the levels."]}, "run_times": {"this_property": ["Our DFT code, r²SCAN single point (16 atoms, 45 k-points): 10 s on 4 vCPUs (Intel Xeon).", "Our DFT code, HSE06 single point with band energies (16 atoms, 96 k-points, bands at 4 k-points): 3.0 min on 16 vCPUs (AMD EPYC).", "Our DFT code, r²SCAN single point with band energies (16 atoms, 96 k-points, bands at 4 k-points): 21 s on 4 vCPUs (AMD EPYC).", "Our DFT code, r²SCAN DFPT Γ-point phonons, permittivity and Born charges with their ground state (16 atoms, 96 k-points, further k-points of its own for the field's response): 85 s on 16 vCPUs (AMD EPYC).", "pydefect, finite-size charge corrections, 8 runs: 2 to 3 s each on 4 vCPUs, summing to 18 s.", "Our DFT code, r²SCAN single point, 4 runs (1 k-point): from 15 s (49 atoms, charged cell) to 26 s (49 atoms, spin-polarised) on 4 vCPUs (Intel Xeon), summing to 75 s.", "Its runs, timed or not, include those on the perfect crystal, and any on an element, but not those behind its hull of competing phases."]}}